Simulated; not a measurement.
{"property": "how strain changes a hop's barrier", "host": "zinc-blende ZnTe", "formula": "ZnTe", "defect": "an interstitial Si", "symbol": "Si_i", "method": "Plane-wave PAW DFT, in a supercell of 256 sites with one k-point away from Γ, Gaussian smearing of 0.01 eV and no symmetry, at 0 K and without vibrations, dispersion or spin–orbit coupling. The starts are the lowest form and the highest saddle of the lowest path for long-range travel that a search with elastic bands had found in r²SCAN, without strain and with an older build. r²SCAN relaxed the atoms to 0.005 eV/Å without strain, and to 0.01 at each strain of the series. The saddle, to twice those forces, came from a minimum-mode search that tested its curvature and order once but not its ends, and was mostly followed by relaxations across that mode and our own Newton steps along it. HSE06 and PBEsol each moved the atoms again, without strain. Each method has its own lattice and elastic constants, and its cutoff's middle is 450 eV in r²SCAN, 390 eV in HSE06 and 390 eV in PBEsol. Each relaxed cell was searched for lower electronic states. A strained one starts from the unstrained structure and magnetic order, so another form may come lower under strain. Dipoles come from the stress less the perfect supercell's, averaged over the defect's own symmetry.", "known_error": "This kind missed its check against measurements. The main methods missed five measured migration volumes, all small, by 93% of their mean size on average. Only one was in a host with a gap, germanium, where r²SCAN has the right sign but over twice the size. No saddle's anisotropy was checked. A migration volume can depend on the supercell's size, mostly in oxides and Ge. In r²SCAN a larger supercell changed 13 of 77 migration volumes by over 10% and 0.5 Å³, with a median of 19% among those. Ten of them were among the 32 in oxides, and two among the five in Ge.", "definitions": "Strain and stress are positive in tension. The conventional cell's a lies along x and its b in the plane of x and y, and tensors are listed as xx, yy, zz, yz, xz and xy. The elastic dipole is minus the formation energy's slope in the strain, with the atoms' chemical potentials fixed. The relaxation volume is that energy's slope in the pressure, where 1 Å³ is 6.24 meV/GPa. It's the crystal's change of volume at a fixed number of sites. An atom's listed neighbours are only its nearest, and may leave out bonds that are over about a tenth longer. The barrier is the saddle's energy over the lowest form's, which needn't lie beside it, and leaves out the defect's formation. The migration dipole is the saddle's less the mean over the lowest form's orientations, and a positive migration volume means that pressure raises the barrier. Under biaxial strain the crystal is a film on the named plane with a free face, and under uniaxial stress a bar along the named direction with free sides, both by linear elasticity. Slopes are for the printed orientation under each equivalent plane or direction. The series takes at each sign the one that lowers the energy most, as if the defect could turn, and does so for the form and the saddle separately, so it gives the easiest copy of this hop, which needn't be enough for long-range travel. The barrier's slopes hold only while a strain splits the lowest form's orientations by less than kT.", "notes": ["Another path's top lay within 0.15 eV of this saddle, and could come lower under strain.", "This charge needn't be the stable one at a given Fermi level.", "The series has no value for the saddle at a biaxial strain of -2% and a biaxial strain of -1%, since its run didn't finish."], "host_crystal": {"space_group": "F-43m", "a_b_c_Å": {"r²SCAN": [6.114, 6.114, 6.114], "HSE06": [6.146, 6.146, 6.146], "PBEsol": [6.066, 6.066, 6.066]}, "volume_per_atom_Å3": {"r²SCAN": 28.57, "HSE06": 29.02, "PBEsol": 27.9}, "bulk_modulus_GPa": {"r²SCAN": 50, "HSE06": 48, "PBEsol": 50}, "elastic_constants_in_r²SCAN_GPa": {"C11": 72, "C12": 39, "C44": 34}, "band_gap_eV": {"r²SCAN": 1.8, "HSE06": 2.16, "PBEsol": 1.24}, "gap_under_pressure_meV_per_GPa": {"r²SCAN": 101.0, "HSE06": 109.3, "PBEsol": 94.1}}, "lowest_form": {"charge": 0, "net_spin_μB": 0, "structure_in_r²SCAN": {"point_group_within_0.04_Å": "m", "in_words": "One Si lies between the sites, with 2 Zn at 2.27 to 2.40 Å and 2 Te at 2.60 Å. One Zn has 1 Si at 2.27 Å and 2 Te at 2.51 to 2.63 Å, and lies 1.14 Å from a site of Zn, which in the perfect crystal has 4 neighbours at a mean 2.65 Å. One Zn lies between the sites, with 1 Si at 2.40 Å and 3 Te at 2.64 to 2.74 Å. A site of Zn, which in the perfect crystal has 4 neighbours at a mean 2.65 Å, is empty, with 1 Te at 2.48 Å and 3 Te at 2.71 to 2.76 Å from its middle. The host's other largest moves are Te by 0.57 Å, Te by 0.44 Å, Te by 0.40 Å and Te by 0.40 Å.", "nearest_atoms_Å": ["Zn 0.51 0.78 0.78", "Zn -1.25 -1.48 -1.48", "Si 0.86 -0.89 -0.89", "Te -1.57 3.02 3.02", "Te -1.99 -3.18 -3.18", "Te 1.79 -3.08 0.17", "Te 1.79 0.17 -3.08", "Te -2.13 0.27 0.27", "Te 1.48 3.12 0.02", "Te 1.48 0.02 3.12"]}, "Bader_charges_and_volumes_in_r²SCAN": "Si +0.26 e and 20.3 Å³; Zn +0.39 e and 20.5 Å³; Zn +0.51 e and 16.7 Å³; the perfect host's Te -0.61 e and 40.1 Å³; the perfect host's Zn +0.61 e and 17.0 Å³", "elastic_dipole_eV": {"r²SCAN": [15.7, 7.7, 7.7, 1.2, -0.1, -0.1], "HSE06": [15.1, 7.2, 7.2, 1.2, -0.1, -0.1], "PBEsol": [14.0, 6.9, 6.9, 0.8, 0.1, 0.1]}, "relaxation_volume_Å3": {"r²SCAN": 33.3, "HSE06": 33.1, "PBEsol": 29.6}}, "saddle": {"charge": 0, "net_spin_μB": 0, "structure_in_r²SCAN": {"point_group_within_0.04_Å": "1", "in_words": "One Si lies between the sites, with 1 Zn at 2.33 Å and 1 Te at 2.51 Å. One Te has 1 Si at 2.51 Å and 3 Zn at 2.62 to 2.75 Å, and lies 1.07 Å from a site of Te, which in the perfect crystal has 4 neighbours at a mean 2.65 Å. The host's other largest moves are Zn by 0.39 Å and Te by 0.32 Å.", "nearest_atoms_Å": ["Te -0.08 0.91 -0.86", "Si 0.08 -0.91 0.86", "Zn -2.10 -1.44 1.47", "Zn -2.23 1.96 -1.92", "Zn 1.19 1.86 1.35", "Zn 1.20 -1.34 -1.78", "Te -0.55 -3.09 3.10"]}, "Bader_charges_and_volumes_in_r²SCAN": "Si +0.16 e and 23.2 Å³; Te -0.64 e and 37.3 Å³", "elastic_dipole_eV": {"r²SCAN": [8.2, 9.0, 8.3, -4.7, -1.3, 0.4], "HSE06": [7.4, 9.1, 6.9, -4.4, -2.5, -1.9], "PBEsol": [6.7, 8.1, 7.2, -3.8, -1.9, -0.9]}, "relaxation_volume_Å3": {"r²SCAN": 27.4, "HSE06": 26.3, "PBEsol": 23.3}}, "hop": {"largest_moves_between_its_ends": "Si by (0.0, -1.1, -1.1) Å and Te by (0.0, 0.8, 0.8) Å", "barrier_eV": {"r²SCAN": 0.71, "HSE06": 0.69, "PBEsol": 0.48}, "migration_dipole_eV": {"r²SCAN": [-2.1, -1.3, -2.0, -4.7, -1.3, 0.4], "HSE06": [-2.4, -0.7, -2.9, -4.4, -2.5, -1.9], "PBEsol": [-2.6, -1.2, -2.1, -3.8, -1.9, -0.9]}, "migration_volume_Å3": {"r²SCAN": -5.9, "HSE06": -6.8, "PBEsol": -6.3}, "slopes_of_the_barrier": {"meV_per_%_of_biaxial_strain": {"(0 0 1)": {"r²SCAN": 13, "HSE06": -1, "PBEsol": 15}, "(0 1 0)": {"r²SCAN": 27, "HSE06": 47, "PBEsol": 34}, "(1 0 0)": {"r²SCAN": 11, "HSE06": 10, "PBEsol": 3}}, "meV_per_%_of_strain_under_uniaxial_stress": {"[1 1 0]": {"r²SCAN": 2, "HSE06": 20, "PBEsol": 17}, "[1 -1 0]": {"r²SCAN": 10, "HSE06": -20, "PBEsol": -2}, "[1 0 -1]": {"r²SCAN": 0, "HSE06": -3, "PBEsol": -3}, "[0 1 1]": {"r²SCAN": 53, "HSE06": 50, "PBEsol": 41}, "[0 1 -1]": {"r²SCAN": -43, "HSE06": -40, "PBEsol": -37}, "[1 0 1]": {"r²SCAN": 27, "HSE06": 49, "PBEsol": 37}}}, "classical_rates_with_an_assumed_prefactor_of_1e13_per_s": {"at_400_°C": {"log10_of_hops_per_s": {"r²SCAN": 7.7, "HSE06": 7.8, "PBEsol": 9.4}, "factor_at_1_GPa_of_pressure": {"r²SCAN": 1.9, "HSE06": 2.1, "PBEsol": 2.0}, "range_of_the_methods_in_decades": 1.8}}}, "agreement_of_the_methods": "Each of the defect's volumes and slopes has 3 methods. Of the 11 that aren't close to zero, they differ on the sign of 2 (the biaxial slope for the barrier on (0 0 1) and the uniaxial slope for the barrier on [1 -1 0]), and their range is a median 42% of the largest size.", "series_in_r²SCAN": {"hydrostatic_pressure": {"volume_change_%": [-1.5, 0.0, 1.5], "pressure_GPa": [0.77, 0.0, -0.72], "lowest_form": {"change_in_formation_energy_meV": [156, 0, -155], "mean_distance_from_Si_to_its_2_nearest_Zn_Å": [2.327, 2.332, 2.335]}, "saddle": {"change_in_formation_energy_meV": [129, 0, -127], "mean_distance_from_Si_to_its_1_nearest_Zn_Å": [2.324, 2.329, 2.332]}, "barrier_eV": [0.686, 0.713, 0.741]}, "biaxial_strain_on_(0 0 1)_unless_another_is_named": {"strain_%": [-2.0, -1.0, 0.0, 1.0, 2.0], "stress_GPa": [-1.47, -0.71, 0.0, 0.66, 1.27], "volume_change_per_unit_strain": 0.91, "lowest_form": {"plane": ["(1 0 0)", "(1 0 0)", null, "(0 0 1)", "(0 0 1)"], "change_in_formation_energy_meV": [-41, -18, 0, -151, -304], "mean_distance_from_Si_to_its_2_nearest_Zn_Å": [2.325, 2.328, 2.332, 2.334, 2.336]}, "saddle": {"plane": [null, null, null, "(1 0 0)", "(1 0 0)"], "change_in_formation_energy_meV": [null, null, 0, -85, -167], "mean_distance_from_Si_to_its_1_nearest_Zn_Å": [null, null, 2.329, 2.331, 2.337]}, "barrier_eV": [null, null, 0.713, 0.779, 0.849]}, "uniaxial_stress_along_[1 1 0]_unless_another_is_named": {"strain_%": [-1.0, 0.0, 1.0], "stress_GPa": [-0.69, 0.0, 0.66], "volume_change_per_unit_strain": 0.45, "lowest_form": {"direction": ["[0 1 -1]", null, "[1 -1 0]"], "change_in_formation_energy_meV": [-22, 0, -80], "mean_distance_from_Si_to_its_2_nearest_Zn_Å": [2.33, 2.332, 2.333]}, "saddle": {"direction": ["[0 1 1]", null, "[0 1 -1]"], "change_in_formation_energy_meV": [-8, 0, -88], "mean_distance_from_Si_to_its_1_nearest_Zn_Å": [2.328, 2.329, 2.327]}, "barrier_eV": [0.727, 0.713, 0.705]}}, "run_times": ["r²SCAN relaxation and search for lower states of the perfect supercell, in the DFT code (256 atoms): 494 s on 32 vCPUs (AMD EPYC).", "r²SCAN relaxation and search for lower states, in the DFT code (257 atoms): 749 s on 32 vCPUs (Intel Xeon 6975P-C).", "r²SCAN relaxations and searches for lower states under strain of the perfect supercell, in the DFT code, 7 runs (256 atoms): 1,006 to 2,238 s each on 32 vCPUs (AMD EPYC 9755, Intel Xeon 6975P-C).", "r²SCAN relaxations and searches for lower states under strain, in the DFT code (257 atoms): 6,165 s on 32 vCPUs (Intel Xeon 6975P-C).", "r²SCAN saddle search and search for lower states, in the DFT code (257 atoms): 7,085 s on 32 vCPUs (Intel Xeon 6975P-C).", "r²SCAN saddle searches and searches for lower states under strain, in the DFT code, in which at least one calculation stopped for want of memory (257 atoms): 13,469 s on 32 vCPUs (Intel Xeon 6975P-C).", "r²SCAN saddle searches and searches for lower states under strain, in the DFT code (257 atoms): 16,560 s on 32 vCPUs (AMD EPYC).", "HSE06 relaxation and search for lower states of the perfect supercell, in the DFT code (256 atoms): 110 s on one H100.", "HSE06 relaxation and search for lower states, in the DFT code (257 atoms): 148 s on one H100.", "HSE06 saddle search and search for lower states, in the DFT code (257 atoms): 618 s on one H100.", "PBEsol relaxation and search for lower states of the perfect supercell, in the DFT code (256 atoms): 418 s on 32 vCPUs (AMD EPYC 9755).", "PBEsol relaxation and search for lower states, in the DFT code (257 atoms): 549 s on 32 vCPUs (Intel Xeon 6975P-C).", "PBEsol saddle search and search for lower states, in the DFT code (257 atoms): 898 s on 32 vCPUs (AMD EPYC 9755)."]}